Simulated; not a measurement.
{"formula": "Li3HoSb2", "space_group": "P-3m1", "property": "relaxed structure and formation energy", "method": {"name": "r²SCAN", "program": "our DFT code", "known_error": "On compounds of trivalent lanthanides with 4f in the core in our tests, it missed measured volumes by 1.5% and five formation enthalpies by 0.1 eV per atom on average. Its competing phases and elements may have used one too. Put on one zero, their energies agreed within 0.13 meV per atom in nine of ten, but about one magnetic run in fifty ended in another state."}, "notes": ["A learned potential took the relaxation's first steps, and DFT finished it. No distortion of lower symmetry was looked for, except any that an order of spins or orbitals brings, so the crystal may be unstable against one.", "The values with spin–orbit coupling rest on a further run, with no atom moved. All the others leave it out. The coupling's change in the states at the Fermi level is from a coarse mesh of k-points, which in our tests left it up to 0.06 per eV per atom off.", "The hull is built from a list of measured and predicted phases of these elements, in the same method. Most of those were relaxed by a learned potential and then loosely by DFT, which in a few left the potential's cell as it was.", "A label such as Li1 counts that element's sites, in the structure's order.", "Our list of phases has no other structure of this formula, so none was compared.", "Ho is calculated as trivalent, with its 4f electrons held in the core, so their moment and levels are left out. Its PAW file is pslibrary's, regenerated with an added f projector that was set by agreement with VASP.", "Its values with spin–orbit coupling are our DFT code's without it, plus the changes that VASP finds in r²SCAN, since our DFT code can't add it with our PAW files that hold 4f electrons in the core."], "caution": "Some of these results are doubtful; see the notes after them.", "values": {"formation_energy_eV_per_atom": -0.959, "energy_above_hull_meV_per_atom": 0, "band_gap_eV": 0.0, "states_at_fermi_level_per_eV_per_atom": 0.011, "unenhanced_sommerfeld_coefficient_mJ_per_K2_per_mol_of_atoms": 0.03, "density_g_per_cm3": 5.64, "volume_Å3_per_atom": 21.07, "magnetic_order_without_4f_moments": "none", "formation_energy_with_spin_orbit_eV_per_atom": -0.956, "band_gap_with_spin_orbit_eV": 0.0, "states_at_fermi_level_with_spin_orbit_per_eV_per_atom": 0.02, "dimensions_of_bonding": 3, "is_polar": false, "nearest_neighbours_Å": {"Li–Sb": 2.72, "Li–Li": 2.81, "Ho–Sb": 3.15}, "neighbours": {"Li1": "6 Li at 2.81 Å, 6 Sb at 3.18 Å and 2 Ho at 3.57 Å", "Li2": "4 Sb (3 at 2.72 and 1 at 2.87 Å), 3 Li at 2.81 Å and 3 Ho at 3.63 Å [3 more Li at 3.36 Å]", "Ho": "6 Sb at 3.15 Å and 8 Li (2 at 3.57 and 6 at 3.63 Å)", "Sb": "7 Li (3 at 2.72, 1 at 2.87 and 3 at 3.18 Å) and 3 Ho at 3.15 Å"}, "lowest_mixture_of_other_formulas": [{"formula": "Li3Sb", "space_group": "P6_3/mmc", "share_of_atoms": 0.667, "formation_energy_eV_per_atom": -0.742, "structure_is_from": "the Materials Project"}, {"formula": "HoSb", "space_group": "Fm-3m", "share_of_atoms": 0.333, "formation_energy_eV_per_atom": -1.355, "structure_is_from": "the Materials Project"}], "energy_above_that_mixture_meV_per_atom": -12}, "structure": {"cell": {"a": 4.519, "c": 7.15}, "sites": [["Li", "1a", 0, 0, 0], ["Li", "2d", "1/3", "2/3", 0.1478], ["Ho", "1b", 0, 0, 0.5], ["Sb", "2d", "1/3", "2/3", 0.7469]], "relaxed_in": "r²SCAN", "before_relaxation": {"source": "a calculated one from the Materials Project", "space_group": "P-3m1", "cell": {"a": 4.525, "c": 7.129}, "sites": [["Li", "1a", 0, 0, 0], ["Li", "2d", "1/3", "2/3", 0.1496], ["Ho", "1b", 0, 0, 0.5], ["Sb", "2d", "1/3", "2/3", 0.7471]]}}, "notes_on_the_results": {"notes": ["The states at the Fermi level are averaged over about 0.1 eV. The mesh of k-points doesn't resolve so few, so they and the Sommerfeld coefficient are only rough.", "The formation energy is relative to bcc Li, hcp Ho (with weak ferromagnetic 5d moments in r²SCAN; another order or stacking of that metal may lie slightly lower) and rhombohedral Sb.", "The relaxed crystal is itself among the listed phases, one from the Materials Project, and the Materials Project or the COD lists a sample in its space group.", "Formation energies here have false steps from one lanthanide to the next. The energy above the hull mostly cancels these steps. These calculations overstate the lanthanides' contraction. In our r²SCAN tests against measured cells, insulators' volumes were typically 2% too large with Pr or Nd and 1 to 2% too small with Dy to Tm, against 0.5% too large with Y, La or Lu.", "No moments survive from a start with parallel spins.", "Any gap is under 0.05 eV, as the valence and conduction bands touch or nearly do. They are at most 0.03 eV apart.", "In VASP's r²SCAN it has no gap with spin–orbit coupling, as the valence and conduction bands overlap by at least 0.09 eV.", "Its bands, in r²SCAN, touch or overlap only slightly, and that functional can close a real gap."]}, "run_times": {"relaxation_and_ground_state": ["The learned potential PET-OMat, first guess at the structure, which DFT may not use (6 atoms): 10 s on 4 vCPUs (Intel Xeon).", "Our DFT code, r²SCAN single point, 4 runs (6 atoms): from 8 s (288 k-points, light settings) to 11 s (288 k-points, spin-polarised, light settings) on 4 vCPUs, summing to 38 s.", "Our DFT code, r²SCAN relaxation (6 atoms, 384 k-points, 5 steps): 14 s on 4 vCPUs (AMD EPYC).", "Our DFT code, r²SCAN single point with band energies, 2 runs (6 atoms, 450 k-points): 8 s (bands at 21 k-points) and 14 s (bands at 238 k-points) on 4 vCPUs (AMD EPYC).", "Our DFT code, r²SCAN single point with band energies (6 atoms, 450 k-points, bands at 679 k-points): 10 s on 16 vCPUs (AMD EPYC)."]}}